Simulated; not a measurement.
{"formula": "Ta5Ga3", "space_group": "I4/mcm", "property": "phonon spectrum", "method": {"name": "harmonic phonons by finite displacements in r²SCAN", "program": "The DFT code for the forces and phonopy 4.13 for the interpolation, with our own scripts for the force constants and sums", "known_error": "In our tests on crystals that r²SCAN makes metals without moments, the entropy at 298 K was typically 2% from the measured one and at worst 13% too low (13 crystals), the highest optical frequency at Γ, without any longitudinal shift, typically 4% and at worst 14% (14), and the zone's boundary wasn't tested."}, "notes": ["The force constants are from frozen waves at 8 distinct wavevectors, on a superlattice that is at least 20 Å across.", "The electrons are smeared by 0.15 eV, which weakens any anomaly that comes from the Fermi surface.", "The sums over the modes are given whether or not the crystal survives to each temperature, and leave out anharmonicity, thermal expansion and the electrons' part.", "The k-points can move a metal's low modes far: in our tests a denser mesh raised one by half in one metal, and made a large imaginary one real in another.", "An instability that the Fermi surface causes between the calculated wavevectors could be missed, as could a weak one to a uniform strain.", "The Debye temperature is that of a Debye spectrum with the same mean frequency, and can lie far from the usual one, which rests on the sound waves.", "The dispersion's lines are in the reciprocal axes of the conventional cell, and run from Γ up to the wave that doubles the primitive cell. A point with * is interpolated, which is least sure for the lowest branches, and can make a real mode imaginary.", "Wavevectors q are in the reciprocal axes of the conventional cell. After ≡ comes the shortest equivalent one.", "The values leave out spin–orbit coupling."], "structure": {"cell": {"a": 10.207, "c": 5.095}, "sites": [["Ta", "4b", 0, 0.5, 0.25], ["Ta", "16k", 0.0756, 0.2215, 0], ["Ga", "4a", 0, 0, 0.25], ["Ga", "8h", 0.1654, 0.6654, 0]], "relaxed_in": "r²SCAN", "starting_structure": "a calculated one from the Materials Project"}, "values": {"has_imaginary_modes": false, "highest_frequency_cm-1": 297, "optical_frequencies_at_gamma_cm-1": [51, 51, 76, 93, 94, 94, 99, 105, 105, 105, 109, 119, 119, 119, 119, 119, 124, 130, 132, 138, 143, 143, 147, 159, 159, 161, 162, 170, 176, 176, 187, 213, 227, 227, 232, 232, 236, 244, 244, 244, 252, 254, 254, 272, 297], "frequencies_at_zone_boundary_cm-1": {"q = (1/2, 1/2, 0)": [38, 46, 63, 69, 70, 83, 86, 90, 92, 95, 96, 98, 102, 109, 112, 114, 118, 122, 126, 126, 129, 129, 132, 137, 138, 148, 150, 156, 158, 165, 172, 174, 179, 187, 226, 228, 231, 231, 232, 232, 236, 244, 249, 249, 252, 258, 274, 297], "q = (0, 0, 1) ≡ (1, 0, 0)": [56, 56, 60, 71, 71, 76, 76, 87, 87, 94, 94, 102, 103, 109, 119, 123, 123, 126, 126, 128, 128, 130, 132, 132, 136, 139, 139, 158, 164, 172, 172, 174, 182, 188, 215, 224, 224, 232, 232, 236, 237, 241, 246, 246, 260, 260, 274, 297], "q = (1/2, 0, 1/2)": [74, 74, 86, 86, 87, 87, 89, 89, 107, 107, 111, 111, 112, 112, 116, 116, 123, 123, 129, 129, 132, 132, 136, 136, 139, 139, 146, 146, 162, 162, 170, 170, 179, 179, 222, 222, 234, 234, 240, 240, 241, 241, 252, 252, 254, 254, 256, 256]}, "dispersion_cm-1": {"(ζ, 0, 0)": {"ζ = 0": [0, 0, 0, 51, 51, 76, 93, 94, 94, 99, 105, 105, 105, 109, 119, 119, 119, 119, 119, 124, 130, 131, 138, 143, 143, 147, 159, 159, 161, 162, 170, 176, 176, 187, 213, 227, 227, 232, 232, 236, 243, 244, 244, 253, 254, 254, 272, 297], "ζ = 1/2*": [30, 45, 53, 64, 79, 83, 86, 90, 90, 94, 97, 98, 98, 108, 110, 112, 119, 122, 123, 127, 133, 134, 137, 139, 141, 142, 154, 156, 160, 166, 171, 176, 179, 187, 219, 221, 231, 232, 232, 235, 240, 243, 248, 249, 253, 258, 272, 297], "ζ = 1": [56, 56, 60, 71, 71, 76, 76, 87, 87, 94, 94, 102, 103, 109, 119, 123, 123, 126, 126, 128, 128, 130, 132, 132, 136, 139, 139, 158, 164, 172, 172, 174, 182, 188, 215, 224, 224, 232, 232, 236, 237, 241, 246, 246, 260, 260, 274, 297]}, "(ζ, ζ, 0)": {"ζ = 0": [0, 0, 0, 51, 51, 76, 93, 94, 94, 99, 105, 105, 105, 109, 119, 119, 119, 119, 119, 124, 130, 131, 138, 143, 143, 147, 159, 159, 161, 162, 170, 176, 176, 187, 213, 227, 227, 232, 232, 236, 243, 244, 244, 253, 254, 254, 272, 297], "ζ = 1/4*": [20, 36, 49, 57, 60, 83, 84, 92, 93, 97, 100, 102, 105, 108, 111, 112, 115, 121, 125, 133, 133, 134, 136, 137, 141, 151, 152, 154, 161, 163, 171, 175, 178, 187, 219, 224, 228, 232, 232, 238, 240, 245, 247, 250, 253, 256, 272, 297], "ζ = 1/2": [38, 46, 63, 69, 70, 83, 86, 90, 92, 95, 96, 98, 102, 109, 112, 114, 118, 122, 126, 126, 129, 129, 132, 137, 138, 148, 150, 156, 158, 165, 172, 174, 179, 187, 226, 228, 231, 231, 232, 232, 236, 244, 249, 249, 252, 258, 274, 297]}, "(0, 0, ζ)": {"ζ = 0": [0, 0, 0, 51, 51, 76, 93, 94, 94, 99, 105, 105, 105, 109, 119, 119, 119, 119, 119, 124, 130, 131, 138, 143, 143, 147, 159, 159, 161, 162, 170, 176, 176, 187, 213, 227, 227, 232, 232, 236, 243, 244, 244, 253, 254, 254, 272, 297], "ζ = 1/2*": [64, 64, 81, 82, 82, 93, 93, 100, 109, 110, 110, 113, 116, 118, 118, 121, 121, 122, 122, 122, 125, 135, 135, 135, 141, 142, 148, 148, 157, 162, 174, 174, 177, 182, 217, 226, 226, 240, 240, 240, 240, 241, 248, 254, 255, 256, 256, 256], "ζ = 1": [56, 56, 60, 71, 71, 76, 76, 87, 87, 94, 94, 102, 103, 109, 119, 123, 123, 126, 126, 128, 128, 130, 132, 132, 136, 139, 139, 158, 164, 172, 172, 174, 182, 188, 215, 224, 224, 232, 232, 236, 237, 241, 246, 246, 260, 260, 274, 297]}}, "density_of_states": {"bin_width_cm-1": 20, "percent_of_modes": [0, 1, 2, 6, 12, 14, 18, 9, 8, 1, 2, 12, 12, 2, 1]}, "mean_frequency_cm-1": 157, "mean_frequency_by_element_cm-1": {"Ta": 128, "Ga": 204}, "debye_temperature_of_the_mean_frequency_K": 301, "widest_gap_cm-1": 0, "zero_point_energy_meV_per_atom": 29.1, "vibrational_free_energy_meV_per_atom": {"50 K": 29, "100 K": 25, "200 K": 5, "298 K": -26, "600 K": -165, "1000 K": -408}, "vibrational_entropy_J_per_K_mol_atoms": {"50 K": 3.5, "100 K": 11.9, "200 K": 25.6, "298 K": 34.8, "600 K": 51.8, "1000 K": 64.4}, "isochoric_heat_capacity_J_per_K_mol_atoms": {"50 K": 7.8, "100 K": 16.6, "200 K": 22.2, "298 K": 23.6, "600 K": 24.6, "1000 K": 24.8}, "isochoric_specific_heat_at_298_K_J_per_g_K": 0.17, "mean_on_site_force_constant_N_per_m": {"Ta": 200, "Ga": 185}, "rms_displacement_along_one_axis_at_298_K_Å": {"Ta": 0.062, "Ga": 0.068}, "rms_displacement_along_one_axis_at_0_K_Å": {"Ta": 0.029, "Ga": 0.037}, "rms_displacement_by_axis_at_298_K_Å": {"Ta": {"c": 0.066, "perpendicular to c": 0.06}, "Ga": {"c": 0.076, "perpendicular to c": 0.064}}}, "ground_state": {"method": "r²SCAN", "program": "dft", "energy_above_hull_meV_per_atom": 14, "magnetic_order": "none"}, "notes_on_the_results": {"notes": ["The zone's boundary is listed only where a wave doubles the cell. The softest mode there has 83% of its kinetic energy on Ta and 17% on Ga, and moves the atoms mostly along c.", "The spectrum has no gap wider than 6 cm⁻¹."]}, "run_times": {"this_property": ["r²SCAN single point (16 atoms, 384 k-points): 32 s on 4 vCPUs (AMD EPYC).", "r²SCAN single point, 64 runs: from 39 s (16 atoms, 384 k-points) to 10 min (96 atoms, 64 k-points) on 16 vCPUs (AMD EPYC), summing to 4.4 h.", "phonopy, phonon spectrum and thermal properties from given force constants (16 atoms): 2 s on 4 vCPUs (AMD EPYC).", "phonopy, phonon density of states from given force constants (16 atoms): 1 s on 4 vCPUs (AMD EPYC).", "phonopy, phonon dispersion from given force constants (16 atoms): 1 s on 4 vCPUs (AMD EPYC).", "Together these used 71 vCPU-hours."]}}